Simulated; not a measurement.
{"formula": "BaAuIn2Sn", "space_group": "Imm2", "property": "optical response and colour of a metal", "method": {"name": "r²SCAN", "program": "dft", "known_error": "In our tests on 21 metals, its reflectance near 633 nm missed the measured one by 4 percentage points in the median, but by 19 to 28 in copper, TiN and AuAl₂, and in an earlier test by 38 in VN."}, "notes": ["The spectrum is that of independent particles, without local fields or spin–orbit coupling. The free electrons' damping isn't calculated, but taken as 0.1 eV. The transitions between bands are smeared by 0.1 eV, and their lifetimes, which would smooth peaks and dips, are left out.", "A reflectance is a flat surface's at normal incidence, and the colour is that of its mirror reflection in daylight. They and ε are means over polarisations. The film is free-standing and has that mean ε, and the sunlight is AM1.5G. The sphere is far smaller than the wavelength, and a value for a range is a mean over photon energy. The dip is the lowest clear local minimum from 390 to 750 nm, and its place is only rough.", "r²SCAN puts the filled d bands of Au too high, so any transitions from them begin too low, in a true metal by some tenths of an eV.", "The lowest plasmon is taken as the first energy at which ε₁ rises through zero with an ε₂ under 2, or under 5 if that zero is sharp. The strongest peak of energy loss can lie far higher. Over 8 eV ε₁ often grazes zero, so the plasmon can be many eV wide, and another zero could have counted. Its energy hasn't been tested against measurement."], "structure": {"cell": {"a": 4.856, "b": 4.879, "c": 11.858}, "sites": [["Ba", "2a", 0, 0, 0], ["Au", "2a", 0, 0, 0.3737], ["In", "2a", 0, 0, 0.6031], ["In", "2b", 0, 0.5, 0.2555], ["Sn", "2b", 0, 0.5, 0.7552]], "relaxed_in": "r²SCAN", "starting_structure": "a calculated one from the Alexandria database"}, "values": {"unscreened_plasma_energy_of_free_electrons_eV": 4.53, "least_unscreened_plasma_energy_over_polarisations_eV": 3.46, "polarisation_of_plasmon_and_onset": "along b", "lowest_plasmon_eV": 10.79, "interband_onset_eV": null, "reflectance_percent": {"450 nm": 57, "550 nm": 54, "633 nm": 57, "650 nm": 58}, "permittivity_at_633_nm": {"ε1": -3.0, "ε2": 18}, "dip_in_reflectance": {"wavelength_nm": 520, "reflectance_percent": 53}, "interband_ε2": {"0.5 eV": 73, "0.75 eV": 39, "1 eV": 27, "1.25 eV": 27, "1.5 eV": 20, "2 eV": 17, "3 eV": 14, "5 eV": 5.0}, "plasmonic_quality_−ε1/ε2_at_633_nm": 0.17, "colour_CIELAB": {"L*": 79, "a*": 3, "b*": -2, "C*": 4}, "sunlight_absorbed_by_an_opaque_piece_percent": 38, "daylight_through_a_10_nm_film_percent": 26, "width_of_hyperbolic_range_eV": 0.0, "absorption_of_a_small_sphere_in_water_um2_per_um3": {"400 to 700 nm": 16, "700 to 1350 nm": 5.3}, "mean_interband_ε2_from_800_to_2500_nm": 34}, "ground_state": {"method": "r²SCAN", "program": "dft", "energy_above_hull_meV_per_atom": 30, "magnetic_order": "none"}, "notes_on_the_results": {"notes": ["The free electrons' plasma energy is 4.53 eV (4.9 along a, 5.1 along b and 3.5 along c). The plasmon is given for light polarised along b, where the crystal conducts best. With the transitions between bands, the lowest plasmon lies at 10.79 eV, where that polarisation's ε₁ rises through zero and ε₂, with the free electrons' part, is 0.62.", "For light polarised along b, the ε₂ of the transitions between bands is already over 1 at 0.3 eV, the lowest energy that is looked at, so no onset is given. A clear window, in which it stays under 1 just above the plasmon, is looked for only where the plasmon lies under 5 eV.", "At 633 nm, by axis, ε is −4.5 + 17i along a, −7.7 + 15i along b and 3.1 + 22i along c. Depending on the polarisation, it reflects 57% along a, 61% along b and 53% along c, a contrast of 8 points.", "The absorption of a small sphere of it in water has no strong, clear peak between 0.5 and 5 eV, but rises to 109 μm² per μm³ by 5 eV. The sphere's plasmon needs ε₁ near −3.5 and a small ε₂.", "From 0.93 eV to 2.51 eV, ε₁ is negative for one polarisation and positive for another. But to count as hyperbolic it has to be larger in size than ε₂ in both, and no such range is 0.05 eV wide. Within that stretch it comes nearest at 1.52 eV, where ε is −12 + 18i along a, −15 + 22i along b and 7.4 + 21i along c.", "The remaining notes are on the crystal's structure and ground state.", "The crystal lies 30 meV per atom above another structure of this formula, one from OQMD in space group I4mm."]}, "run_times": {"this_property": ["r²SCAN single point with independent-particle optics (5 atoms, 480 k-points, 240-point k-mesh for the optics, 79 bands, k·p interpolation between the k-points): 65 s on 4 vCPUs (AMD EPYC)."]}}